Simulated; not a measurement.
{"material": "amorphous ScSmO₃ on GaN", "family": "amorphous insulators on GaN and silicon carbide", "design": {"channel": "GaN", "host": "Sc", "guest": "Sm", "share": 0.5, "nitrogen": 0}, "what": "one periodic stack of amorphous ScSmO₃ and GaN(0001), with two interfaces", "formula": "Ga120Sc21Sm21H18N120O72", "method": "Quenched from the melt with the learned potential PET-MAD, and partly relaxed in r²SCAN (our DFT code) with the channel's inner planes held. The barriers use this stack's line-up, HSE06 edges for the channel, and dielectric-dependent PBE0 edges for the vibrating glass. The channel is two mirrored halves, whose backs are capped with hydrogen and face each other across a gap.", "check_against_measurements": {"summary": "Barriers for holes were compared with 18 photoemission values from three groups, mostly of simple oxides on GaN. A change of insulator within one group's values was 0.63 eV off, against 1.03 eV for predicting no change, but among the metal oxides alone it was hardly better than predicting no change. Barriers for electrons failed the same check (1.6 eV off, no better than no change), and oxynitrides, the interface's own dipole and the other properties are unchecked.", "properties": {"barrier for holes": {"bar": "missed, with an error in a change of 0.63 eV, where 0.5 was allowed and predicting no change gives 1.03", "least_change_taken_as_resolved": "0.65 eV"}}, "failed": {"barrier for electrons": "an error in a change of 1.63 eV, against a bar of 0.50 and 1.60 for predicting no change"}}, "known_limit": "Against 12 measured cases on GaN and SiC, ten of this method's conduction edges were within about 0.8 eV, as often high as low. MgO's was about 3 eV too low, and that of an oxide of Al and Ti 1.5 eV too high. So a change in the barrier for electrons between insulators was no better than predicting none. Where our DFT code holds a lanthanide's 4f shell in the core, it uses pslibrary's PAW files with an added f projector. That projector was set by agreement with VASP, so a repeat in VASP isn't wholly independent.", "caveats": ["The learned potential treated Sm as Y. DFT has Sm with its 4f shell in the core, so the edges leave out any 4f levels.", "By our own rule, a cell is partly crystallised if its cations' strongest Bragg peak is over half a perfect crystal's. Glassy ones have 0.15 to 0.4 of it, and some lie between.", "The hybrid's gaps of these glasses can miss those of real films by about 2 eV either way. Silica's is 9.9 eV against a measured 8.9 (Afanas'ev and Stesmans, 2000), and MgO's barriers on GaN are 2.3 eV for holes and 0.1 for electrons, against a measured 1.2 and 2.8 (Supardan and colleagues, 2019)."], "quench_ps": 13.8, "partly_crystallised": false, "strongest_bragg_peak_of_the_cations": 0.37, "barriers_ev": {"electrons": 1.336, "holes": 1.093}, "r2scan_gap_at_one_k_point_ev": 2.364, "largest_force_left_ev_angstrom": 0.06, "structure_from_learned_potential": {"lattice_angstrom": [[9.567, 5.524, 0.0], [-9.567, 5.524, 0.0], [0.0, 0.0, 44.933]], "sites_fractional": [["Ga", 0.0046, 0.5025, 0.6256], ["Ga", 0.1714, 0.837, 0.6249], ["Ga", 0.0034, 0.0079, 0.6242], ["Ga", 0.1689, 0.3371, 0.6246], ["Ga", 0.3379, 0.6697, 0.6243], ["Ga", 0.3397, 0.1679, 0.6251], ["Ga", 0.5043, 0.5016, 0.6248], ["Ga", 0.6703, 0.8362, 0.6242], ["Ga", 0.5041, 0.0033, 0.6235], ["Ga", 0.6707, 0.3366, 0.6244], ["Ga", 0.8395, 0.6694, 0.624], ["Ga", 0.8304, 0.169, 0.624], ["N", 0.171, 0.6691, 0.6104], ["N", 0.3352, 0.0012, 0.6098], ["N", 0.1728, 0.172, 0.6108], ["N", 0.3373, 0.5026, 0.6108], ["N", 0.5034, 0.8348, 0.6101], ["N", 0.5035, 0.3367, 0.61], ["N", 0.6712, 0.6679, 0.6105], ["N", 0.834, 0.0026, 0.6097], ["N", 0.6662, 0.1704, 0.609], ["N", 0.8394, 0.5031, 0.6105], ["N", 0.0044, 0.8387, 0.6109], ["N", 0.003, 0.3366, 0.6104], ["Ga", 0.1671, 0.6669, 0.567], ["Ga", 0.3333, 0.0002, 0.5667], ["Ga", 0.1679, 0.1676, 0.5671], ["Ga", 0.3339, 0.5002, 0.5669], ["Ga", 0.5004, 0.8335, 0.5666], ["Ga", 0.5004, 0.3336, 0.5669], ["Ga", 0.6672, 0.6667, 0.5669], ["Ga", 0.8333, 0.0003, 0.5666], ["Ga", 0.6666, 0.1673, 0.5663], ["Ga", 0.8343, 0.5, 0.5669], ["Ga", 0.0008, 0.8343, 0.5671], ["Ga", 0.0004, 0.334, 0.567], ["N", 0.0, 0.5, 0.5524], ["N", 0.1667, 0.8333, 0.5524], ["N", 0.0, 0.0, 0.5524], ["N", 0.1667, 0.3333, 0.5524], ["N", 0.3333, 0.6667, 0.5524], ["N", 0.3333, 0.1667, 0.5524], ["N", 0.5, 0.5, 0.5524], ["N", 0.6667, 0.8333, 0.5524], ["N", 0.5, 0.0, 0.5524], ["N", 0.6667, 0.3333, 0.5524], ["N", 0.8333, 0.6667, 0.5524], ["N", 0.8333, 0.1667, 0.5524], ["Ga", 0.0, 0.5, 0.5088], ["Ga", 0.1667, 0.8333, 0.5088], ["Ga", 0.0, 0.0, 0.5088], ["Ga", 0.1667, 0.3333, 0.5088], ["Ga", 0.3333, 0.6667, 0.5088], ["Ga", 0.3333, 0.1667, 0.5088], ["Ga", 0.5, 0.5, 0.5088], ["Ga", 0.6667, 0.8333, 0.5088], ["Ga", 0.5, 0.0, 0.5088], ["Ga", 0.6667, 0.3333, 0.5088], ["Ga", 0.8333, 0.6667, 0.5088], ["Ga", 0.8333, 0.1667, 0.5088], ["N", 0.1667, 0.6667, 0.4946], ["N", 0.3333, 1.0, 0.4946], ["N", 0.1667, 0.1667, 0.4946], ["N", 0.3333, 0.5, 0.4946], ["N", 0.5, 0.8333, 0.4946], ["N", 0.5, 0.3333, 0.4946], ["N", 0.6667, 0.6667, 0.4946], ["N", 0.8333, 1.0, 0.4946], ["N", 0.6667, 0.1667, 0.4946], ["N", 0.8333, 0.5, 0.4946], ["N", 0.0, 0.8333, 0.4946], ["N", 1.0, 0.3333, 0.4946], ["Ga", 0.1667, 0.6667, 0.451], ["Ga", 0.3333, 1.0, 0.451], ["Ga", 0.1667, 0.1667, 0.451], ["Ga", 0.3333, 0.5, 0.451], ["Ga", 0.5, 0.8333, 0.451], ["Ga", 0.5, 0.3333, 0.451], ["Ga", 0.6667, 0.6667, 0.451], ["Ga", 0.8333, 1.0, 0.451], ["Ga", 0.6667, 0.1667, 0.451], ["Ga", 0.8333, 0.5, 0.451], ["Ga", 0.0, 0.8333, 0.451], ["Ga", 1.0, 0.3333, 0.451], ["N", 0.0, 0.5, 0.4368], ["N", 0.1667, 0.8333, 0.4368], ["N", 0.0, 0.0, 0.4368], ["N", 0.1667, 0.3333, 0.4368], ["N", 0.3333, 0.6667, 0.4368], ["N", 0.3333, 0.1667, 0.4368], ["N", 0.5, 0.5, 0.4368], ["N", 0.6667, 0.8333, 0.4368], ["N", 0.5, 0.0, 0.4368], ["N", 0.6667, 0.3333, 0.4368], ["N", 0.8333, 0.6667, 0.4368], ["N", 0.8333, 0.1667, 0.4368], ["Ga", 0.0, 0.5, 0.3932], ["Ga", 0.1667, 0.8333, 0.3932], ["Ga", 0.0, 0.0, 0.3932], ["Ga", 0.1667, 0.3333, 0.3932], ["Ga", 0.3333, 0.6667, 0.3932], ["Ga", 0.3333, 0.1667, 0.3932], ["Ga", 0.5, 0.5, 0.3932], ["Ga", 0.6667, 0.8333, 0.3932], ["Ga", 0.5, 0.0, 0.3932], ["Ga", 0.6667, 0.3333, 0.3932], ["Ga", 0.8333, 0.6667, 0.3932], ["Ga", 0.8333, 0.1667, 0.3932], ["N", 0.1667, 0.6667, 0.379], ["N", 0.3333, 1.0, 0.379], ["N", 0.1667, 0.1667, 0.379], ["N", 0.3333, 0.5, 0.379], ["N", 0.5, 0.8333, 0.379], ["N", 0.5, 0.3333, 0.379], ["N", 0.6667, 0.6667, 0.379], ["N", 0.8333, 1.0, 0.379], ["N", 0.6667, 0.1667, 0.379], ["N", 0.8333, 0.5, 0.379], ["N", 0.0, 0.8333, 0.379], ["N", 1.0, 0.3333, 0.379], ["H", 0.3333, 1.0, 0.3563], ["H", 0.1667, 0.1667, 0.3563], ["H", 0.3333, 0.5, 0.3563], ["H", 0.5, 0.8333, 0.3563], ["H", 0.6667, 0.6667, 0.3563], ["H", 0.6667, 0.1667, 0.3563], ["H", 0.8333, 0.5, 0.3563], ["H", 0.0, 0.8333, 0.3563], ["H", 1.0, 0.3333, 0.3563], ["Ga", 0.0018, 0.5019, 0.9985], ["Ga", 0.1671, 0.8321, 0.9983], ["Ga", 0.0023, 0.0005, 0.9993], ["Ga", 0.163, 0.3312, 0.0001], ["Ga", 0.3339, 0.6609, 0.9981], ["Ga", 0.3324, 0.1694, 0.9983], ["Ga", 0.5016, 0.5003, 0.0014], ["Ga", 0.6654, 0.8307, 0.9993], ["Ga", 0.4993, 0.9989, 0.0007], ["Ga", 0.6673, 0.3346, 0.009], ["Ga", 0.8362, 0.6694, 0.0004], ["Ga", 0.8356, 0.1696, 0.9986], ["N", 0.1678, 0.6666, 0.0133], ["N", 0.332, 0.0011, 0.0133], ["N", 0.1662, 0.1668, 0.0145], ["N", 0.3324, 0.4964, 0.0146], ["N", 0.4995, 0.8317, 0.014], ["N", 0.499, 0.3313, 0.0154], ["N", 0.6691, 0.6669, 0.015], ["N", 0.8335, 0.0018, 0.0131], ["N", 0.6682, 0.1667, 0.0144], ["N", 0.8356, 0.5014, 0.0147], ["N", 0.0032, 0.8344, 0.0141], ["N", 0.9977, 0.3349, 0.0141], ["Ga", 0.1675, 0.6672, 0.0569], ["Ga", 0.3324, 0.0, 0.057], ["Ga", 0.1664, 0.1667, 0.0575], ["Ga", 0.3326, 0.4998, 0.0576], ["Ga", 0.4997, 0.8321, 0.0573], ["Ga", 0.4974, 0.3327, 0.059], ["Ga", 0.6672, 0.6672, 0.0579], ["Ga", 0.8337, 0.0, 0.057], ["Ga", 0.6672, 0.1645, 0.0587], ["Ga", 0.8363, 0.5025, 0.0587], ["Ga", 0.0013, 0.8343, 0.0574], ["Ga", 0.9998, 0.3336, 0.0574], ["N", 0.0, 0.5, 0.072], ["N", 0.1667, 0.8333, 0.072], ["N", 0.0, 0.0, 0.072], ["N", 0.1667, 0.3333, 0.072], ["N", 0.3333, 0.6667, 0.072], ["N", 0.3333, 0.1667, 0.072], ["N", 0.5, 0.5, 0.072], ["N", 0.6667, 0.8333, 0.072], ["N", 0.5, 0.0, 0.072], ["N", 0.6667, 0.3333, 0.072], ["N", 0.8333, 0.6667, 0.072], ["N", 0.8333, 0.1667, 0.072], ["Ga", 0.0, 0.5, 0.1156], ["Ga", 0.1667, 0.8333, 0.1156], ["Ga", 0.0, 0.0, 0.1156], ["Ga", 0.1667, 0.3333, 0.1156], ["Ga", 0.3333, 0.6667, 0.1156], ["Ga", 0.3333, 0.1667, 0.1156], ["Ga", 0.5, 0.5, 0.1156], ["Ga", 0.6667, 0.8333, 0.1156], ["Ga", 0.5, 0.0, 0.1156], ["Ga", 0.6667, 0.3333, 0.1156], ["Ga", 0.8333, 0.6667, 0.1156], ["Ga", 0.8333, 0.1667, 0.1156], ["N", 0.1667, 0.6667, 0.1298], ["N", 0.3333, 1.0, 0.1298], ["N", 0.1667, 0.1667, 0.1298], ["N", 0.3333, 0.5, 0.1298], ["N", 0.5, 0.8333, 0.1298], ["N", 0.5, 0.3333, 0.1298], ["N", 0.6667, 0.6667, 0.1298], ["N", 0.8333, 1.0, 0.1298], ["N", 0.6667, 0.1667, 0.1298], ["N", 0.8333, 0.5, 0.1298], ["N", 0.0, 0.8333, 0.1298], ["N", 1.0, 0.3333, 0.1298], ["Ga", 0.1667, 0.6667, 0.1734], ["Ga", 0.3333, 1.0, 0.1734], ["Ga", 0.1667, 0.1667, 0.1734], ["Ga", 0.3333, 0.5, 0.1734], ["Ga", 0.5, 0.8333, 0.1734], ["Ga", 0.5, 0.3333, 0.1734], ["Ga", 0.6667, 0.6667, 0.1734], ["Ga", 0.8333, 1.0, 0.1734], ["Ga", 0.6667, 0.1667, 0.1734], ["Ga", 0.8333, 0.5, 0.1734], ["Ga", 0.0, 0.8333, 0.1734], ["Ga", 1.0, 0.3333, 0.1734], ["N", 0.0, 0.5, 0.1876], ["N", 0.1667, 0.8333, 0.1876], ["N", 0.0, 0.0, 0.1876], ["N", 0.1667, 0.3333, 0.1876], ["N", 0.3333, 0.6667, 0.1876], ["N", 0.3333, 0.1667, 0.1876], ["N", 0.5, 0.5, 0.1876], ["N", 0.6667, 0.8333, 0.1876], ["N", 0.5, 0.0, 0.1876], ["N", 0.6667, 0.3333, 0.1876], ["N", 0.8333, 0.6667, 0.1876], ["N", 0.8333, 0.1667, 0.1876], ["Ga", 0.0, 0.5, 0.2312], ["Ga", 0.1667, 0.8333, 0.2312], ["Ga", 0.0, 0.0, 0.2312], ["Ga", 0.1667, 0.3333, 0.2312], ["Ga", 0.3333, 0.6667, 0.2312], ["Ga", 0.3333, 0.1667, 0.2312], ["Ga", 0.5, 0.5, 0.2312], ["Ga", 0.6667, 0.8333, 0.2312], ["Ga", 0.5, 0.0, 0.2312], ["Ga", 0.6667, 0.3333, 0.2312], ["Ga", 0.8333, 0.6667, 0.2312], ["Ga", 0.8333, 0.1667, 0.2312], ["N", 0.1667, 0.6667, 0.2455], ["N", 0.3333, 1.0, 0.2455], ["N", 0.1667, 0.1667, 0.2455], ["N", 0.3333, 0.5, 0.2455], ["N", 0.5, 0.8333, 0.2455], ["N", 0.5, 0.3333, 0.2455], ["N", 0.6667, 0.6667, 0.2455], ["N", 0.8333, 1.0, 0.2455], ["N", 0.6667, 0.1667, 0.2455], ["N", 0.8333, 0.5, 0.2455], ["N", 0.0, 0.8333, 0.2455], ["N", 1.0, 0.3333, 0.2455], ["H", 0.3333, 1.0, 0.2682], ["H", 0.1667, 0.1667, 0.2682], ["H", 0.3333, 0.5, 0.2682], ["H", 0.5, 0.8333, 0.2682], ["H", 0.6667, 0.6667, 0.2682], ["H", 0.6667, 0.1667, 0.2682], ["H", 0.8333, 0.5, 0.2682], ["H", 0.0, 0.8333, 0.2682], ["H", 1.0, 0.3333, 0.2682], ["O", 0.818, 0.1814, 0.6634], ["O", 0.1775, 0.0249, 0.7791], ["O", 0.5072, 0.5056, 0.6671], ["O", 0.6708, 0.3543, 0.6651], ["O", 0.4981, 0.6592, 0.7779], ["Sc", 0.1776, 0.5162, 0.6913], ["O", 0.6415, 0.9951, 0.9013], ["Sm", 0.6918, 0.8167, 0.8053], ["O", 0.8316, 0.1811, 0.9566], ["O", 0.3384, 0.7347, 0.8904], ["O", 0.5032, 0.817, 0.719], ["O", 0.376, 0.9913, 0.7194], ["O", 0.1943, 0.1581, 0.8352], ["Sm", 0.8735, 0.1866, 0.8036], ["O", 0.4984, 0.9981, 0.6642], ["O", 0.9737, 0.1061, 0.8938], ["Sm", 0.5515, 0.7766, 0.8789], ["Sm", 0.2183, 0.8778, 0.7537], ["Sm", 0.8379, 0.9961, 0.9338], ["O", 0.5107, 0.1857, 0.7877], ["O", 0.4989, 0.5533, 0.8988], ["O", 0.849, 0.9998, 0.7231], ["O", 0.3292, 0.1935, 0.9583], ["Sm", 0.8125, 0.1278, 0.8687], ["O", 0.8505, 0.5308, 0.7185], ["Sm", 0.3251, 0.3072, 0.6926], ["O", 0.6185, 0.2979, 0.8952], ["Sm", 0.5077, 0.0053, 0.8089], ["Sc", 0.673, 0.3527, 0.8083], ["O", 0.835, 0.4826, 0.8369], ["Sc", 0.8685, 0.769, 0.8739], ["O", 0.147, 0.1878, 0.7228], ["O", 0.1985, 0.6882, 0.7178], ["O", 0.6714, 0.6577, 0.719], ["O", 0.3505, 0.01, 0.8381], ["O", 0.8484, 0.6607, 0.9599], ["Sm", 0.0216, 0.5508, 0.807], ["Sc", 0.5168, 0.6733, 0.6907], ["O", 0.7119, 0.18, 0.7241], ["O", 0.5216, 0.3606, 0.718], ["O", 0.1703, 0.3506, 0.6671], ["Sm", 0.8535, 0.849, 0.6901], ["O", 0.0117, 0.3092, 0.8447], ["Sc", 0.3441, 0.1968, 0.802], ["Sm", 0.6731, 0.6419, 0.9335], ["O", 0.697, 0.1763, 0.8319], ["O", 0.0166, 0.8353, 0.8412], ["O", 0.8504, 0.2889, 0.9024], ["O", 0.1959, 0.6642, 0.8371], ["Sm", 0.5386, 0.1712, 0.6938], ["O", 0.5061, 0.3382, 0.835], ["O", 0.0316, 0.3728, 0.7222], ["Sc", 0.3525, 0.6543, 0.8136], ["Sm", 0.359, 0.8302, 0.9348], ["Sc", 0.0221, 0.0219, 0.7493], ["O", 0.0311, 0.5271, 0.6671], ["O", 0.3408, 0.9921, 0.9029], ["Sm", 0.6464, 0.1653, 0.9276], ["O", 0.6766, 0.5068, 0.7793], ["O", 0.2036, 0.5362, 0.7817], ["O", 0.025, 0.161, 0.7789], ["Sc", 0.989, 0.6663, 0.931], ["O", 0.0066, 0.9985, 0.9583], ["O", 0.9905, 0.5048, 0.9573], ["O", 0.1766, 0.8246, 0.6661], ["O", 0.6776, 0.8201, 0.9589], ["O", 0.8062, 0.5953, 0.8998], ["O", 0.8541, 0.6708, 0.6666], ["O", 0.1695, 0.8279, 0.9558], ["O", 0.3358, 0.6533, 0.9579], ["Sc", 0.0225, 0.6789, 0.6912], ["O", 0.5239, 0.8303, 0.8324], ["Sc", 0.0323, 0.9875, 0.8155], ["Sm", 0.1997, 0.8367, 0.8661], ["O", 0.6726, 0.6889, 0.8465], ["Sc", 0.6709, 0.9912, 0.7365], ["Sc", 0.8582, 0.3686, 0.7362], ["O", 0.3577, 0.3481, 0.7754], ["Sm", 0.8549, 0.6769, 0.7559], ["O", 0.3605, 0.8248, 0.7787], ["Sc", 0.5223, 0.4924, 0.7543], ["Sc", 0.5132, 0.5034, 0.8563], ["Sm", 0.9662, 0.1843, 0.691], ["Sc", 0.1333, 0.2392, 0.8696], ["O", 0.8827, 0.8634, 0.78], ["O", 0.668, 0.8137, 0.6652], ["O", 0.3441, 0.5144, 0.7217], ["Sm", 0.423, 0.1749, 0.8724], ["O", 0.0386, 0.5682, 0.8957], ["O", 0.3624, 0.175, 0.6656], ["O", 0.1426, 0.3305, 0.9595], ["O", 0.6868, 1.0, 0.7802], ["O", 0.3485, 0.6691, 0.667], ["Sm", 0.1768, 0.3508, 0.7576], ["Sc", 0.3606, 0.6854, 0.7499], ["Sc", 0.0148, 0.3671, 0.9329], ["O", 0.5112, 0.4909, 0.9613], ["O", 0.1703, 0.3979, 0.9016], ["Sc", 0.1914, 0.5469, 0.8744], ["O", 0.3525, 0.5326, 0.8469], ["O", 0.0365, 0.6919, 0.7745], ["Sm", 0.3298, 0.3854, 0.9326], ["O", 0.2792, 0.2211, 0.8969], ["O", 0.9943, 0.0268, 0.6647], ["O", 0.5081, 0.0125, 0.9601], ["O", 0.0127, 0.8424, 0.7234], ["O", 0.0467, 0.8352, 0.9012], ["Sc", 0.3507, 0.8503, 0.6889], ["Sm", 0.1823, 0.0253, 0.9294], ["Sc", 0.8212, 0.4392, 0.8804], ["O", 0.8578, 0.0035, 0.8317], ["O", 0.7564, 0.8223, 0.9004], ["O", 0.8586, 0.3619, 0.7808], ["Sc", 0.6792, 0.5031, 0.6906]]}, "structure_after_r2scan": {"lattice_angstrom": [[9.567, 5.524, 0.0], [-9.567, 5.524, 0.0], [0.0, 0.0, 44.933]], "sites_fractional": [["Ga", 0.0025, 0.4988, 0.6249], ["Ga", 0.1679, 0.8336, 0.6246], ["Ga", 0.0022, 0.0091, 0.6232], ["Ga", 0.1658, 0.3331, 0.6247], ["Ga", 0.3351, 0.6662, 0.624], ["Ga", 0.3397, 0.164, 0.6238], ["Ga", 0.5003, 0.498, 0.6244], ["Ga", 0.6656, 0.8316, 0.6234], ["Ga", 0.4988, 0.9961, 0.6211], ["Ga", 0.6681, 0.3364, 0.6219], ["Ga", 0.8363, 0.6645, 0.6232], ["Ga", 0.8223, 0.1645, 0.6239], ["N", 0.1684, 0.6661, 0.6102], ["N", 0.3309, 0.9957, 0.6088], ["N", 0.1731, 0.1708, 0.6103], ["N", 0.3334, 0.4989, 0.6105], ["N", 0.5, 0.8288, 0.6088], ["N", 0.5004, 0.3349, 0.6089], ["N", 0.6685, 0.6641, 0.6101], ["N", 0.8302, 0.0005, 0.6096], ["N", 0.6608, 0.167, 0.6081], ["N", 0.8395, 0.5014, 0.6093], ["N", 0.0012, 0.8373, 0.611], ["N", 0.9978, 0.3302, 0.6107], ["Ga", 0.167, 0.6667, 0.5669], ["Ga", 0.3326, 0.9994, 0.5661], ["Ga", 0.1681, 0.1679, 0.5668], ["Ga", 0.3334, 0.4998, 0.5669], ["Ga", 0.4999, 0.8323, 0.566], ["Ga", 0.4998, 0.3337, 0.5662], ["Ga", 0.6667, 0.666, 0.5667], ["Ga", 0.8326, 0.0001, 0.5665], ["Ga", 0.6661, 0.1669, 0.5657], ["Ga", 0.8347, 0.5003, 0.5663], ["Ga", 0.0006, 0.8341, 0.567], ["Ga", 0.9998, 0.3331, 0.5671], ["N", 0.0, 0.5, 0.5524], ["N", 0.1667, 0.8333, 0.5524], ["N", 0.0, 0.0, 0.5524], ["N", 0.1667, 0.3333, 0.5524], ["N", 0.3333, 0.6667, 0.5524], ["N", 0.3333, 0.1667, 0.5524], ["N", 0.5, 0.5, 0.5524], ["N", 0.6667, 0.8333, 0.5524], ["N", 0.5, 0.0, 0.5524], ["N", 0.6667, 0.3333, 0.5524], ["N", 0.8333, 0.6667, 0.5524], ["N", 0.8333, 0.1667, 0.5524], ["Ga", 0.0, 0.5, 0.5088], ["Ga", 0.1667, 0.8333, 0.5088], ["Ga", 0.0, 0.0, 0.5088], ["Ga", 0.1667, 0.3333, 0.5088], ["Ga", 0.3333, 0.6667, 0.5088], ["Ga", 0.3333, 0.1667, 0.5088], ["Ga", 0.5, 0.5, 0.5088], ["Ga", 0.6667, 0.8333, 0.5088], ["Ga", 0.5, 0.0, 0.5088], ["Ga", 0.6667, 0.3333, 0.5088], ["Ga", 0.8333, 0.6667, 0.5088], ["Ga", 0.8333, 0.1667, 0.5088], ["N", 0.1667, 0.6667, 0.4946], ["N", 0.3333, 1.0, 0.4946], ["N", 0.1667, 0.1667, 0.4946], ["N", 0.3333, 0.5, 0.4946], ["N", 0.5, 0.8333, 0.4946], ["N", 0.5, 0.3333, 0.4946], ["N", 0.6667, 0.6667, 0.4946], ["N", 0.8333, 1.0, 0.4946], ["N", 0.6667, 0.1667, 0.4946], ["N", 0.8333, 0.5, 0.4946], ["N", 0.0, 0.8333, 0.4946], ["N", 1.0, 0.3333, 0.4946], ["Ga", 0.1667, 0.6667, 0.451], ["Ga", 0.3333, 1.0, 0.451], ["Ga", 0.1667, 0.1667, 0.451], ["Ga", 0.3333, 0.5, 0.451], ["Ga", 0.5, 0.8333, 0.451], ["Ga", 0.5, 0.3333, 0.451], ["Ga", 0.6667, 0.6667, 0.451], ["Ga", 0.8333, 1.0, 0.451], ["Ga", 0.6667, 0.1667, 0.451], ["Ga", 0.8333, 0.5, 0.451], ["Ga", 0.0, 0.8333, 0.451], ["Ga", 1.0, 0.3333, 0.451], ["N", 0.0, 0.5, 0.4368], ["N", 0.1667, 0.8333, 0.4368], ["N", 0.0, 0.0, 0.4368], ["N", 0.1667, 0.3333, 0.4368], ["N", 0.3333, 0.6667, 0.4368], ["N", 0.3333, 0.1667, 0.4368], ["N", 0.5, 0.5, 0.4368], ["N", 0.6667, 0.8333, 0.4368], ["N", 0.5, 0.0, 0.4368], ["N", 0.6667, 0.3333, 0.4368], ["N", 0.8333, 0.6667, 0.4368], ["N", 0.8333, 0.1667, 0.4368], ["Ga", 0.0, 0.5, 0.3932], ["Ga", 0.1667, 0.8333, 0.3932], ["Ga", 0.0, 0.0, 0.3932], ["Ga", 0.1667, 0.3333, 0.3932], ["Ga", 0.3333, 0.6667, 0.3932], ["Ga", 0.3333, 0.1667, 0.3932], ["Ga", 0.5, 0.5, 0.3932], ["Ga", 0.6667, 0.8333, 0.3932], ["Ga", 0.5, 0.0, 0.3932], ["Ga", 0.6667, 0.3333, 0.3932], ["Ga", 0.8333, 0.6667, 0.3932], ["Ga", 0.8333, 0.1667, 0.3932], ["N", 0.1667, 0.6667, 0.379], ["N", 0.3333, 1.0, 0.379], ["N", 0.1667, 0.1667, 0.379], ["N", 0.3333, 0.5, 0.379], ["N", 0.5, 0.8333, 0.379], ["N", 0.5, 0.3333, 0.379], ["N", 0.6667, 0.6667, 0.379], ["N", 0.8333, 1.0, 0.379], ["N", 0.6667, 0.1667, 0.379], ["N", 0.8333, 0.5, 0.379], ["N", 0.0, 0.8333, 0.379], ["N", 1.0, 0.3333, 0.379], ["H", 0.3333, 1.0, 0.3563], ["H", 0.1667, 0.1667, 0.3563], ["H", 0.3333, 0.5, 0.3563], ["H", 0.5, 0.8333, 0.3563], ["H", 0.6667, 0.6667, 0.3563], ["H", 0.6667, 0.1667, 0.3563], ["H", 0.8333, 0.5, 0.3563], ["H", 0.0, 0.8333, 0.3563], ["H", 1.0, 0.3333, 0.3563], ["Ga", 0.0013, 0.5037, 0.9991], ["Ga", 0.1659, 0.8331, 0.9977], ["Ga", 0.0037, 0.9995, 0.0011], ["Ga", 0.1609, 0.3303, 0.0007], ["Ga", 0.3323, 0.6595, 0.9981], ["Ga", 0.3313, 0.1689, 0.9977], ["Ga", 0.5026, 0.5009, 0.0022], ["Ga", 0.6651, 0.833, 0.0005], ["Ga", 0.4967, 0.9992, 0.0027], ["Ga", 0.6663, 0.3353, 0.0096], ["Ga", 0.8362, 0.6696, 0.0011], ["Ga", 0.8364, 0.1731, 0.0011], ["N", 0.1684, 0.6683, 0.0133], ["N", 0.3287, 0.0014, 0.0139], ["N", 0.1669, 0.1676, 0.0149], ["N", 0.3321, 0.4959, 0.0146], ["N", 0.4976, 0.8308, 0.0144], ["N", 0.4974, 0.3305, 0.0156], ["N", 0.6696, 0.6689, 0.0153], ["N", 0.8347, 0.0034, 0.0139], ["N", 0.6672, 0.1674, 0.0156], ["N", 0.8349, 0.5016, 0.0152], ["N", 0.0031, 0.8331, 0.0149], ["N", 0.9994, 0.3385, 0.0152], ["Ga", 0.1677, 0.6678, 0.0568], ["Ga", 0.331, 0.9999, 0.0571], ["Ga", 0.167, 0.1671, 0.0576], ["Ga", 0.3324, 0.4998, 0.0576], ["Ga", 0.4991, 0.8316, 0.0576], ["Ga", 0.4968, 0.3322, 0.059], ["Ga", 0.6675, 0.6675, 0.0581], ["Ga", 0.8338, 0.0001, 0.0574], ["Ga", 0.667, 0.1649, 0.0592], ["Ga", 0.8363, 0.5026, 0.0589], ["Ga", 0.0016, 0.8338, 0.0578], ["Ga", 0.0006, 0.3347, 0.058], ["N", 0.0, 0.5, 0.072], ["N", 0.1667, 0.8333, 0.072], ["N", 0.0, 0.0, 0.072], ["N", 0.1667, 0.3333, 0.072], ["N", 0.3333, 0.6667, 0.072], ["N", 0.3333, 0.1667, 0.072], ["N", 0.5, 0.5, 0.072], ["N", 0.6667, 0.8333, 0.072], ["N", 0.5, 0.0, 0.072], ["N", 0.6667, 0.3333, 0.072], ["N", 0.8333, 0.6667, 0.072], ["N", 0.8333, 0.1667, 0.072], ["Ga", 0.0, 0.5, 0.1156], ["Ga", 0.1667, 0.8333, 0.1156], ["Ga", 0.0, 0.0, 0.1156], ["Ga", 0.1667, 0.3333, 0.1156], ["Ga", 0.3333, 0.6667, 0.1156], ["Ga", 0.3333, 0.1667, 0.1156], ["Ga", 0.5, 0.5, 0.1156], ["Ga", 0.6667, 0.8333, 0.1156], ["Ga", 0.5, 0.0, 0.1156], ["Ga", 0.6667, 0.3333, 0.1156], ["Ga", 0.8333, 0.6667, 0.1156], ["Ga", 0.8333, 0.1667, 0.1156], ["N", 0.1667, 0.6667, 0.1298], ["N", 0.3333, 1.0, 0.1298], ["N", 0.1667, 0.1667, 0.1298], ["N", 0.3333, 0.5, 0.1298], ["N", 0.5, 0.8333, 0.1298], ["N", 0.5, 0.3333, 0.1298], ["N", 0.6667, 0.6667, 0.1298], ["N", 0.8333, 1.0, 0.1298], ["N", 0.6667, 0.1667, 0.1298], ["N", 0.8333, 0.5, 0.1298], ["N", 0.0, 0.8333, 0.1298], ["N", 1.0, 0.3333, 0.1298], ["Ga", 0.1667, 0.6667, 0.1734], ["Ga", 0.3333, 1.0, 0.1734], ["Ga", 0.1667, 0.1667, 0.1734], ["Ga", 0.3333, 0.5, 0.1734], ["Ga", 0.5, 0.8333, 0.1734], ["Ga", 0.5, 0.3333, 0.1734], ["Ga", 0.6667, 0.6667, 0.1734], ["Ga", 0.8333, 1.0, 0.1734], ["Ga", 0.6667, 0.1667, 0.1734], ["Ga", 0.8333, 0.5, 0.1734], ["Ga", 0.0, 0.8333, 0.1734], ["Ga", 1.0, 0.3333, 0.1734], ["N", 0.0, 0.5, 0.1876], ["N", 0.1667, 0.8333, 0.1876], ["N", 0.0, 0.0, 0.1876], ["N", 0.1667, 0.3333, 0.1876], ["N", 0.3333, 0.6667, 0.1876], ["N", 0.3333, 0.1667, 0.1876], ["N", 0.5, 0.5, 0.1876], ["N", 0.6667, 0.8333, 0.1876], ["N", 0.5, 0.0, 0.1876], ["N", 0.6667, 0.3333, 0.1876], ["N", 0.8333, 0.6667, 0.1876], ["N", 0.8333, 0.1667, 0.1876], ["Ga", 0.0, 0.5, 0.2312], ["Ga", 0.1667, 0.8333, 0.2312], ["Ga", 0.0, 0.0, 0.2312], ["Ga", 0.1667, 0.3333, 0.2312], ["Ga", 0.3333, 0.6667, 0.2312], ["Ga", 0.3333, 0.1667, 0.2312], ["Ga", 0.5, 0.5, 0.2312], ["Ga", 0.6667, 0.8333, 0.2312], ["Ga", 0.5, 0.0, 0.2312], ["Ga", 0.6667, 0.3333, 0.2312], ["Ga", 0.8333, 0.6667, 0.2312], ["Ga", 0.8333, 0.1667, 0.2312], ["N", 0.1667, 0.6667, 0.2455], ["N", 0.3333, 1.0, 0.2455], ["N", 0.1667, 0.1667, 0.2455], ["N", 0.3333, 0.5, 0.2455], ["N", 0.5, 0.8333, 0.2455], ["N", 0.5, 0.3333, 0.2455], ["N", 0.6667, 0.6667, 0.2455], ["N", 0.8333, 1.0, 0.2455], ["N", 0.6667, 0.1667, 0.2455], ["N", 0.8333, 0.5, 0.2455], ["N", 0.0, 0.8333, 0.2455], ["N", 1.0, 0.3333, 0.2455], ["H", 0.3333, 1.0, 0.2682], ["H", 0.1667, 0.1667, 0.2682], ["H", 0.3333, 0.5, 0.2682], ["H", 0.5, 0.8333, 0.2682], ["H", 0.6667, 0.6667, 0.2682], ["H", 0.6667, 0.1667, 0.2682], ["H", 0.8333, 0.5, 0.2682], ["H", 0.0, 0.8333, 0.2682], ["H", 1.0, 0.3333, 0.2682], ["O", 0.7829, 0.1678, 0.663], ["O", 0.1656, 0.0194, 0.7788], ["O", 0.4988, 0.4962, 0.6663], ["O", 0.6711, 0.36, 0.662], ["O", 0.4679, 0.6322, 0.777], ["Sc", 0.178, 0.5075, 0.6909], ["O", 0.6191, 0.9929, 0.9058], ["Sm", 0.6726, 0.7725, 0.8053], ["O", 0.8354, 0.1932, 0.96], ["O", 0.329, 0.7341, 0.8894], ["O", 0.4929, 0.8031, 0.7192], ["O", 0.3919, 0.9916, 0.7174], ["O", 0.1751, 0.1443, 0.8338], ["Sm", 0.8519, 0.1778, 0.8063], ["O", 0.4906, 0.974, 0.6612], ["O", 0.0223, 0.1094, 0.898], ["Sm", 0.5474, 0.7788, 0.8783], ["Sm", 0.2143, 0.8814, 0.7504], ["Sm", 0.8515, 0.0138, 0.9375], ["O", 0.5121, 0.183, 0.7889], ["O", 0.4907, 0.572, 0.9016], ["O", 0.8333, 0.9817, 0.723], ["O", 0.3282, 0.1947, 0.9577], ["Sm", 0.8176, 0.0986, 0.8731], ["O", 0.8399, 0.5143, 0.7164], ["Sm", 0.3139, 0.281, 0.6923], ["O", 0.6314, 0.3169, 0.8989], ["Sm", 0.4944, 0.9831, 0.8081], ["Sc", 0.6553, 0.366, 0.8066], ["O", 0.8112, 0.4572, 0.8384], ["Sc", 0.8573, 0.7642, 0.8722], ["O", 0.1274, 0.1722, 0.723], ["O", 0.192, 0.6807, 0.716], ["O", 0.6623, 0.6498, 0.7173], ["O", 0.333, 0.0056, 0.8346], ["O", 0.8517, 0.6642, 0.961], ["Sm", 0.0062, 0.56, 0.8079], ["Sc", 0.5118, 0.6657, 0.6904], ["O", 0.7348, 0.1749, 0.7244], ["O", 0.52, 0.3566, 0.718], ["O", 0.1634, 0.3429, 0.6668], ["Sm", 0.8578, 0.849, 0.6868], ["O", 0.9977, 0.2834, 0.8469], ["Sc", 0.3323, 0.1784, 0.8035], ["Sm", 0.678, 0.6547, 0.9339], ["O", 0.6722, 0.1272, 0.8403], ["O", 0.9959, 0.8034, 0.8379], ["O", 0.8551, 0.2798, 0.9042], ["O", 0.1892, 0.6497, 0.8375], ["Sm", 0.571, 0.1634, 0.6886], ["O", 0.4929, 0.332, 0.8343], ["O", 0.0319, 0.3769, 0.7232], ["Sc", 0.3303, 0.6173, 0.8139], ["Sm", 0.3651, 0.8356, 0.9349], ["Sc", 0.0039, 0.0095, 0.7495], ["O", 0.0264, 0.5131, 0.6662], ["O", 0.3316, 0.9922, 0.9015], ["Sm", 0.6516, 0.1787, 0.9323], ["O", 0.6607, 0.5244, 0.782], ["O", 0.178, 0.5212, 0.7828], ["O", 0.0006, 0.1422, 0.78], ["Sc", 0.9893, 0.6716, 0.9314], ["O", 0.0084, 0.9897, 0.9607], ["O", 0.9894, 0.5098, 0.9582], ["O", 0.168, 0.8163, 0.6656], ["O", 0.6772, 0.8309, 0.96], ["O", 0.8064, 0.5998, 0.8997], ["O", 0.85, 0.6593, 0.6652], ["O", 0.1671, 0.8287, 0.9556], ["O", 0.3332, 0.6437, 0.9579], ["Sc", 0.0155, 0.662, 0.6898], ["O", 0.4988, 0.7936, 0.8303], ["Sc", 0.0163, 0.9724, 0.8149], ["Sm", 0.1904, 0.831, 0.8652], ["O", 0.6506, 0.6591, 0.8499], ["Sc", 0.659, 0.975, 0.7377], ["Sc", 0.8596, 0.3686, 0.7384], ["O", 0.353, 0.3301, 0.7748], ["Sm", 0.8412, 0.6684, 0.7526], ["O", 0.3438, 0.8111, 0.7766], ["Sc", 0.5033, 0.481, 0.7524], ["Sc", 0.4821, 0.4714, 0.8629], ["Sm", 0.9425, 0.182, 0.6925], ["Sc", 0.152, 0.2529, 0.8674], ["O", 0.8751, 0.8533, 0.7795], ["O", 0.659, 0.807, 0.6641], ["O", 0.3381, 0.5035, 0.7211], ["Sm", 0.4583, 0.1693, 0.8705], ["O", 0.0336, 0.5633, 0.8974], ["O", 0.3688, 0.1607, 0.6636], ["O", 0.1321, 0.3211, 0.9604], ["O", 0.6754, 0.9788, 0.7808], ["O", 0.3435, 0.6614, 0.6662], ["Sm", 0.1659, 0.3358, 0.7597], ["Sc", 0.3422, 0.6721, 0.7493], ["Sc", 0.018, 0.376, 0.9337], ["O", 0.5221, 0.4929, 0.9627], ["O", 0.1661, 0.3985, 0.9029], ["Sc", 0.1863, 0.5451, 0.876], ["O", 0.3187, 0.4888, 0.848], ["O", 0.0293, 0.6812, 0.7695], ["Sm", 0.3328, 0.3951, 0.934], ["O", 0.3349, 0.2755, 0.8892], ["O", 0.9957, 0.0411, 0.6632], ["O", 0.5015, 0.0181, 0.9629], ["O", 0.0089, 0.8396, 0.7217], ["O", 0.0379, 0.8326, 0.8999], ["Sc", 0.3453, 0.8416, 0.6879], ["Sm", 0.1732, 0.0387, 0.9248], ["Sc", 0.8235, 0.4367, 0.8821], ["O", 0.8421, 0.9677, 0.834], ["O", 0.7676, 0.8507, 0.8984], ["O", 0.8362, 0.3579, 0.7825], ["Sc", 0.6684, 0.4945, 0.6896]]}, "definitions": "The barrier for holes is the channel's valence edge less the insulator's, and that for electrons is the insulator's conduction edge less the channel's. By our own rule, the glass's valence edge passes over one filled level for every 20 anions, which in oxides usually puts it 0.2 to 0.7 eV under the highest, and with nitrogen can put it further. Its conduction edge passes over up to as many empty levels that are spread over fewer than ten atoms.", "run_times": ["r²SCAN and HSE06 on the channel's crystal in our DFT code (4 atoms): 11 s on 16 vCPUs (Intel Xeon).", "melt, quench and vibrations of the glass with PET-MAD, 6 runs (100 atoms): 1,790 to 2,285 s each on 4 vCPUs (AMD EPYC).", "r²SCAN relaxation of the glass in our DFT code, 6 runs (100 atoms): 127 to 867 s each on 16 vCPUs (AMD EPYC, Intel Xeon).", "levels of the glass in our DFT code, once with HSE06 and twice with dielectric-dependent PBE0, 6 runs (100 atoms): 235 to 692 s each on 16 vCPUs (AMD EPYC, Intel Xeon).", "melt and quench of the insulator on the channel with PET-MAD, 10 runs (282 atoms): 685 to 1,820 s each on 16 vCPUs (AMD EPYC, Intel Xeon).", "r²SCAN relaxation of the stack in our DFT code, 10 runs (372 atoms): 380 to 919 s each on 16 vCPUs (AMD EPYC, Intel Xeon)."]}